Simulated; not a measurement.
{"formula": "Ta2N", "space_group": "P-31m", "property": "dilute substitutional solute", "of": {"solute": "Ni"}, "method": {"name": "r²SCAN supercell, relaxed in a fixed cell and corrected for its strain", "program": "dft", "known_error": "In pure non-magnetic metals, plain r²SCAN missed 22 measured heats of solution by 0.13 eV on average and up to 0.5, 32 changes of volume by 0.6 Å³ and up to 3.8, with transition metals' the worst, and 18 bindings with a vacancy by 0.07 eV and up to 0.2, and all three heats at saturation were 0.3 to 0.7 eV too high; no compound was checked."}, "notes": ["One atom of Ni took the place of one of Ta or N in a supercell of 72 atoms that repeats every 9.9 Å, and the atoms were relaxed in the fixed cell. Each of three unlike sites was calculated.", "No site between the atoms was calculated. Each relaxation kept its starting symmetry, so a lower form with less would have been missed. Zero-point motion and the entropy of vibrations are left out.", "An element's sites are numbered in the order in which the structure lists them.", "The values leave out spin–orbit coupling."], "structure": {"cell": {"a": 5.292, "c": 4.928}, "sites": [["Ta", "6k", 0.3333, 0, 0.2466], ["N", "1a", 0, 0, 0], ["N", "2d", "1/3", "2/3", 0.5]], "relaxed_in": "r²SCAN", "starting_structure": "a calculated one from the Materials Project"}, "values": {"replaces": "Ta", "heat_of_solution_from_its_element_eV": 1.92, "chemical_potential_of_the_replaced_atom_for_that_heat_from_its_element_eV": -0.39, "heat_of_solution_at_saturation_eV": 2.36, "change_of_volume_Å3_per_solute_atom": -2.4}, "ground_state": {"method": "r²SCAN", "program": "dft", "energy_above_hull_meV_per_atom": 0, "magnetic_order": "none"}, "notes_on_the_results": {"notes": ["Its heat of solution on Ta is 1.92 eV, counted from ferromagnetic fcc Ni (space group Fm-3m). That is for the growth of the host that favours the solute most, with a chemical potential, counted from the element at 0 K, of −0.39 eV for Ta, in equilibrium with solid TaN from the Materials Project. It would be 2.41 eV on N2 and 3.01 eV on N1, in the growth that favours each. At saturation the heat on Ta is 2.36 eV, with chemical potentials, counted from the elements at 0 K, of −0.44 eV for Ni and −0.39 eV for Ta, in equilibrium with solid TaN from the Materials Project and solid Ta₄Ni₂N from the Materials Project. The higher that is, the less dissolves.", "Relaxing moves the nearest atoms: 3 N by 0.05 Å outwards on average. By the cell's stress and the host's bulk modulus, each atom of Ni would shrink the crystal by 2.4 Å³, or 18% of a mean atom's volume. The Ni has next to no moment."]}, "run_times": {"this_property": ["Choice of a supercell: 2 s on 16 vCPUs (Intel Xeon).", "r²SCAN single point, 3 runs (9 atoms, 1,200 k-points): 18 to 19 s each on 4 vCPUs (AMD EPYC), summing to 55 s.", "r²SCAN single point, 6 runs (72 atoms): from 44 s (3×3×3 k-mesh, spin-polarised) to 4.6 min (150 k-points) on 16 vCPUs (AMD EPYC), summing to 12 min.", "r²SCAN relaxation in a fixed cell, 6 runs (72 atoms, 3×3×3 k-mesh): from 28 s (4 steps) to 2.2 min (7 steps) on 16 vCPUs (AMD EPYC), summing to 6.4 min.", "Together these used 5.1 vCPU-hours.", "Its runs, timed or not, include those on the perfect crystal, but not any shared ones behind its elements' energies and its competing phases."]}}